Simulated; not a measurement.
{"step": "Ti(N(CH3)2)2* → Ti(N(CH3)2)* + N(CH3)2*", "face": "Ti₅Si₃(0001)", "about": "Part of a network of reactions for the thermal atomic layer deposition of Ti5Si3 on itself. The slab was cut from the crystal at rev-vdW-DF2's lattice (a = 7.444, c = 5.105 Å), and is 7.7 Å thick, with its lowest 53% of atoms held and Si and Ti outermost. In rev-vdW-DF2 it had the lowest surface energy of 13 endings of 3 low-index faces that aren't polar, each in its smallest cell, at chemical potentials midway between those of the film's equilibria with its two neighbouring solids. It's a magnet in rev-vdW-DF2, with up to 0.3 μB on an atom, and the learned potentials that proposed its structures take no spin. In rev-vdW-DF2's tests of this slab with Cl, CO and an adatom, a finer k-mesh than the energies' moved an energy of adsorption by up to 0.005 eV (0.2%), and more held layers by 0.08 eV (3.8%), where the percentages are of those energies' mean size. The moments lie in the slab's held underside, and the calculated crystal has none. They vary by a few μB a cell with the method and the k-mesh, at little cost in energy. r²SCAN+rVV10 would make the clean slab a stronger magnet, and 10 meV an atom lower than without spin, but that state isn't used.", "method": "Plane-wave PAW DFT in our DFT code. rev-vdW-DF2 made the structures and vibrations, from starts that learned potentials proposed, and r²SCAN+rVV10, optB88-vdW and RPBE are single points on those structures. optB88-vdW is close kin to rev-vdW-DF2, so their agreement shows little, and RPBE has no dispersion, so it binds large fragments too weakly. A star marks what is adsorbed. Each fragment is alone in its cell on a clean face, where a film that grows is crowded and rough. Energies are electronic, with no zero-point energy unless they say so. The slab is Ti54Si36, with its lowest 48 atoms held, in a cell of 1.44 nm² by 25 Å, with a dipole correction. Its k-mesh is 2×2 shifted for structures and 3×3 shifted for energies, which are extrapolated from a Gaussian smearing of 0.2 eV. Each energy had a search for lower electronic states. rev-vdW-DF2's also tested for a magnet, and the other methods have spin only where it found one. Wavenumbers are with the slab held still, so by the reduced mass the stretch of a bond to one of its atoms is too low, by up to about half where that atom is much the lighter. Reactants and products are each at their lowest found, and apart, from runs that aren't among those timed here. Atoms count as bonded within 1.22 times the sum of their covalent radii plus 0.1 Å, and hollows of different stacking aren't told apart.", "search": "The learned potential PET-MAD began 18 scans and 40 guesses with the bonds half made, and refined the lowest, which it also tried at 24 other places. Another learned potential climbed from 32 copies of the lowest tops. DFT tried 4 of the lowest paths, and a lower one may exist. Moves between sites and conformers are taken to be faster than the step. One calculator jumped between all these structures, which is the likely cause of any warning on its trajectory's energy.", "known_errors": ["Against 15 barriers of small molecules on Ru, Rh, Ir and NiAl, derived from measurements (three are those of functionals that match molecular beams, one of them RPBE), the mean absolute error was 0.41 eV (46% of the mean size) in rev-vdW-DF2, 0.50 (55%) in r²SCAN+rVV10, 0.35 (39%) in optB88-vdW and 0.16 (18%) in RPBE. On average rev-vdW-DF2 put the 7 from the gas 0.56 eV (77%) too low, the 5 splittings on the surface 0.29 eV (31%) too low and the 3 recombinations 0.28 eV (22%) too high. In rev-vdW-DF2, 29 differences between them of over 0.2 eV (0.87 on average) were 58% off, and 86% had the right sign. So rev-vdW-DF2 missed our pass mark (0.2 eV and 25%, with differences under 50% off and 85% right in sign). RPBE met it. Trends between faces are barely tested. No measured case had a halogen, a precursor or a large ligand, or was on Mo or a silicide.", "In all 26 whole reactions that were checked against tabulated enthalpies (of metal halides, carbonyls and RuO₄), all four methods put the way from the gaseous precursor to the film too far uphill, by a mean 1.6 to 1.9 eV a molecule (47% to 57% of the mean size). Their spread doesn't show this error, and how it's shared among the steps is unknown.", "A random 162 steps were searched again on PET-MAD alone, about three times as hard and from another seed. In rev-vdW-DF2 its top was over 0.1 eV lower (about 14% of a typical barrier) in 24, and that much higher in 11. Only 10 of the lower ones were converged saddles that lead to the products, and those were at most 0.5 eV lower.", "As a test of the program alone, VASP made r²SCAN+rVV10 single points on the same structures for 1099 steps of smaller fragments without spin. Its barriers differed from our DFT code's by a mean 0.004 eV (0.6% of their mean size), and by at most 0.03."], "outcome": "The top is a saddle that was converged on DFT's forces, with a negative curvature along its mode. DFT relaxations from its two sides gave the structures before and after it. Those could stop at 0.05 eV/Å, so either may be a shelf and no true minimum.", "top_above_the_reactants_eV": {"rev-vdW-DF2": 0.64, "r²SCAN+rVV10": 0.7, "optB88-vdW": 0.62, "RPBE": 0.52, "range": "0.18 eV, 29% of their mean size (0.08 eV without RPBE)"}, "reaction_energy_eV": {"rev-vdW-DF2": -0.06, "r²SCAN+rVV10": -0.06, "optB88-vdW": 0.05, "RPBE": 0.17, "range": "0.23 eV, of values near zero (0.11 eV without RPBE)", "signs": "differ"}, "rates": {"about": "By transition-state theory, at kT/h over the highest in free energy of the top and the two sides, with no tunnelling, diffusion or count of equivalent paths. Where two fragments meet, a constant is per site, and is to be multiplied by both coverages. The adsorbate's atoms vibrate harmonically on a rigid slab, with imaginary modes and those under 50 cm⁻¹ raised to that, which understates the entropy of what is loosely bound.", "°C": [200, 300, 400], "forward": {"rev-vdW-DF2_zero_point_change_to_the_top_eV": 0.03, "rev-vdW-DF2_prefactor_over_the_top_at_300_°C_per_s": "4.6e+12", "log10_rate_constant_per_s": {"rev-vdW-DF2": [5.4, 6.7, 7.6], "r²SCAN+rVV10": [4.8, 6.2, 7.2], "optB88-vdW": [5.7, 6.9, 7.8], "RPBE": [6.8, 7.8, 8.6], "range": [2.0, 1.6, 1.4], "range_without_RPBE": [0.9, 0.7, 0.6]}}, "backward": {"rev-vdW-DF2_zero_point_change_to_the_top_eV": 0.03, "rev-vdW-DF2_prefactor_over_the_top_at_300_°C_per_s": "2.2e+13", "log10_rate_constant_per_s": {"rev-vdW-DF2": [5.6, 7.0, 8.0], "r²SCAN+rVV10": [4.8, 6.4, 7.5], "optB88-vdW": [7.0, 8.1, 8.9], "RPBE": [9.3, 10.1, 10.6], "range": [4.5, 3.7, 3.1], "range_without_RPBE": [2.2, 1.7, 1.4]}}}, "in_rev-vdW-DF2": {"apart": {"Ti(N(CH3)2)2*": "Ti to 3 Si and 3 Ti; C to 1 Ti; H to 1 Ti; N to 1 Ti (×2)", "Ti(N(CH3)2)*": "Ti to 3 Si and 4 Ti; N to 1 Ti; C to 1 Ti; H to 1 Ti", "N(CH3)2*": "C to 1 Ti (×2); H to 1 Ti (×2); N to 3 Ti"}, "along_the_path": {"before": {"eV_against_the_top_on_the_structures_mesh": -0.59, "parting_Ti1–N15_Å": 2.12, "bonded": "Ti to 3 Si and 3 Ti; N to 1 Ti (×2)"}, "top": {"eV_against_the_top_on_the_structures_mesh": 0.0, "parting_Ti1–N15_Å": 3.41, "bonded": "Ti to 3 Si and 4 Ti; N to 1 Ti (×2)"}, "after": {"eV_against_the_top_on_the_structures_mesh": -0.59, "parting_Ti1–N15_Å": 4.25, "bonded": "Ti to 3 Si and 4 Ti; N to 1 Ti; C to 1 Ti (×2); H to 1 Ti (×2); N to 3 Ti"}}, "at_the_top": {"bonds_to_the_slab_Å": {"Ti1–Ti(s)": [2.54, 2.86, 3.08, 3.35], "Ti1–Si(s)": [2.61, 2.64, 2.68], "N6–Ti(s)": [2.15], "N15–Ti(s)": [1.99]}, "own_bonds_Å": {"Ti1–N6": 2.11, "C2–N6": 1.47, "Ti1–C7": 2.61, "N6–C7": 1.46, "C11–N15": 1.45, "N15–C16": 1.47}, "bader_charge_e": "not given, as its basins were doubtful", "work_function_eV": {"clean": 4.54, "with_it": 3.6}, "d_band_centre_of_the_bonded_atoms_when_clean_eV": 1.02, "moment_of_the_cell_μB": {"clean": 2.07, "with_it": 3.07}, "largest_move_of_a_slab_atom_Å": 0.3, "wavenumbers_cm-1": "29i 85 98 102 118 154 156 177 186 192 208 220 237 264 266 289 293 344 351 496 500 878 903 1012 1025 1052 1063 1097 1100 1103 1110 1183 1197 1356 1361 1388 1388 1409 1413 1417 1426 1436 1441 1458 1480 2655 2804 2862 2862 2877 2901 2904 2913 2927 2953 2996 3013", "structure_Å": "Ti1 0.00 0.00 1.24; C2 1.90 2.05 2.85; H3 2.92 2.14 3.28; H4 1.76 2.90 2.17; H5 1.18 2.13 3.68; N6 1.75 0.79 2.12; C7 1.86 -0.35 3.03; H8 1.15 -1.18 2.74; H9 1.63 -0.06 4.07; H10 2.85 -0.85 3.00; C11 -1.37 3.53 2.55; H12 -1.94 4.46 2.76; H13 -0.47 3.77 1.94; H14 -0.97 3.16 3.52; N15 -2.20 2.53 1.90; C16 -3.25 2.08 2.83; H17 -2.79 1.71 3.77; H18 -3.94 2.91 3.09; H19 -3.84 1.27 2.39; Ti(s) -0.15 -0.17 -1.29; Ti(s) -2.26 1.74 0.08; Ti(s) 2.50 0.78 0.09; Ti(s) -0.66 -2.94 -0.21; Si(s) -2.24 -0.96 0.13; Si(s) 0.24 2.14 -0.24; Si(s) 1.64 -1.61 -0.06"}}, "doubts": ["Some of these results are doubtful; see the notes after them."], "notes_on_the_results": {"doubts": ["Ti(N(CH3)2)2* has no spin in r²SCAN+rVV10, which would make the slab a stronger magnet. Its energy includes rev-vdW-DF2's change with spin less the clean slab's, of -0.04 eV.", "Ti(N(CH3)2)2* had the program's warning on its electronic state: unconfirmed state.", "Ti(N(CH3)2)* has no spin in r²SCAN+rVV10, which would make the slab a stronger magnet. Its energy includes rev-vdW-DF2's change with spin less the clean slab's, of -0.03 eV.", "Ti(N(CH3)2)* had the program's warning on its electronic state: unconfirmed state.", "N(CH3)2* has no spin in r²SCAN+rVV10, which would make the slab a stronger magnet. Its energy includes rev-vdW-DF2's change with spin less the clean slab's, of -0.04 eV.", "N(CH3)2* had the program's warning on its electronic state: unconfirmed state.", "The top has no spin in r²SCAN+rVV10, which would make the slab a stronger magnet. Its energy includes rev-vdW-DF2's change with spin less the clean slab's, of -0.03 eV.", "The top had the program's warning on its electronic state: unconfirmed state."]}, "run_times": ["a search for a fragment's poses with the learned potential PET-MAD (109 atoms): 948 s on 16 vCPUs (Intel Xeon).", "a search for a step's saddles with the learned potential PET-MAD (109 atoms): 1,677 s on 16 vCPUs (AMD EPYC).", "rev-vdW-DF2 search for a saddle and its ends in our DFT code, with the learned potential PET-MAD choosing the steps, 2 runs (109 atoms): 2,574 to 4,513 s each on 16 vCPUs (AMD EPYC).", "rev-vdW-DF2 relaxation of a slab in our DFT code (90 atoms): 360 s on 16 vCPUs (AMD EPYC).", "rev-vdW-DF2 single point on a slab in our DFT code, with a search for lower electronic states, 4 runs (90 to 109 atoms): 38 to 9,352 s each on 16 vCPUs (AMD EPYC, Intel Xeon).", "r²SCAN+rVV10 single point on a slab in our DFT code, with a search for lower electronic states, 2 runs (90 to 109 atoms): 204 to 334 s each on 16 vCPUs (AMD EPYC, Intel Xeon).", "optB88-vdW single point on a slab in our DFT code, with a search for lower electronic states (90 atoms): 889 s on 16 vCPUs (AMD EPYC).", "RPBE single point on a slab in our DFT code, with a search for lower electronic states (90 atoms): 1,175 s on 16 vCPUs (AMD EPYC).", "searches for saddles and their ends with a learned potential, and not DFT (109 atoms): 28 s on one shared H100.", "rev-vdW-DF2 single point on a slab in our DFT code, with a search for lower electronic states (109 atoms): 1,037 s on 32 vCPUs (AMD EPYC).", "optB88-vdW single point on a slab in our DFT code, with a search for lower electronic states (109 atoms): 1,283 s on 32 vCPUs (Intel Xeon).", "RPBE single point on a slab in our DFT code, with a search for lower electronic states (109 atoms): 422 s on 32 vCPUs (AMD EPYC).", "rev-vdW-DF2 force constants of an adsorbate by finite differences in our DFT code, 4 runs (109 atoms): 1,273 to 3,278 s each on 16 vCPUs (AMD EPYC, Intel Xeon)."]}